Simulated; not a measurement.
{"molecule": "ScI", "what": "How scandium monoiodide ionises, takes up an electron and breaks into ions, in the gas", "formula": "ISc", "about": "Each species is calculated as one molecule in vacuum, in its lowest form found. Molecules are chosen to fill series, and some have never been made.", "series": ["The ions of MI, in the gas", "The ions of ScX, in the gas", "The ions of ScIₙ, in the gas", "Ions by the loss of I from MI, in the gas", "Ions by the loss of X from ScX, in the gas", "Ions by the loss of I from ScIₙ, in the gas"], "method": {"program": "PySCF 2.15.1, with density fitting. Our own code converges most of its orbitals, by direct minimisation, moves the atoms, and does some of its sums in a faster order.", "structures": "Relaxed in ωB97X-D3(BJ) and def2-TZVP (def2-SVP on C and H past 12 atoms), with core potentials beyond Kr, and with diffuse s and p functions for an anion. Differences of its forces gave the harmonic vibrations. Hirshfeld's charges and spins rest on spherical, spin-restricted Hartree–Fock atoms in their ground configurations, with fractional fillings.", "search": "A neutral's shapes, conformers and spins were searched with the learned potential OrbMol-v2, and then with DFT. Each ion was relaxed in its likely spins, first in def2-SVP, from the neutral's structure, from forms that the potential proposed and, with up to 8 atoms, from stretched and bent ones. It's the lowest form that any start reached, even if its bonds changed. Other isomers weren't searched for, and may lie lower.", "energies": "Differences of single points on those structures, with all electrons and scalar relativity (X2C), in x2c-TZVPPall with diffuse s, p and d functions (on H, x2c-TZVPall with a diffuse s). Each electronic state is the lowest found in ωB97X-D3(BJ), and the other methods start from it. Open shells are unrestricted, and so is a singlet where that was found to lower it. The main method is ωB97M-V, whose VV10 term is added after convergence, and B2GP-PLYP is a double hybrid. Each species has the spin that is lowest in ωB97M-V, unless all three other functionals put another lower. PBE0, and r²SCAN more so, tend to spread a hole or an extra electron too widely, which makes such ions too stable. An anion counts only if it holds its electron, in ωB97M-V and at its own structure, since the energy of one that doesn't depends on the basis.", "CCSD(T)": "On BHandHLYP's determinant of the same state, in x2c-QZVPPall with diffuse s to f functions (on H, x2c-TZVPPall with diffuse s and p). The empty orbitals are cut to the natural ones with fillings over about 10⁻⁴, and MP2 adds the rest. The valence is correlated, with the outer core of groups 1 to 12 and the filled d shell of groups 13 and 14. It isn't extrapolated to a complete basis.", "shared_terms": "Every method's value includes the same spin–orbit shift, from two-component X2C with Boettger's screening, in a split-valence basis, with 30% exact and 70% non-collinear Slater exchange, whose spin part is scaled where a transition metal's spin would otherwise change. In tests that scaling itself lowered a state by up to 0.14 eV (2% of an ionisation energy), and which states had it isn't recorded. The shift can also miss much of a degenerate level's lowering, which matters most in small radicals of heavy metals. Adiabatic values and thresholds are for 0 K, with the same unscaled zero-point energies. Vertical ones have none. An affinity is positive where the anion lies below the neutral.", "neutrals_whose_search_was_refined_in_PBE0-D3(BJ)_in_dft": ["ScI"]}, "checks_against_measurements": ["On 24 measured vertical ionisation energies of transition metals' compounds (d⁰ and d¹⁰ halides and oxides, metallocenes and two carbonyls), ωB97M-V is off by a mean of 0.22 eV (2.3%), which passes the limit of 5% that was set beforehand, as do its trends. It had no case like this one, so this counts as unchecked.", "On 23 measured adiabatic ionisation energies of transition metals' compounds (small oxides, carbonyls, Cp compounds and three monofluorides), ωB97M-V is off by a mean of 0.22 eV (2.9%), which passes the limit of 5% that was set beforehand, as do its trends. It had no case like this one, so this counts as unchecked.", "On 36 measured adiabatic electron affinities of transition metals' compounds (mostly oxides and carbonyls, with only two halides), ωB97M-V is off by a mean of 0.20 eV (9.8%), which passes the limit of 12% that was set beforehand, as do its trends. It had no case like this one, so this counts as unchecked.", "On 14 measured vertical detachment energies (two thirds of them of metal halides' closed-shell anions), ωB97M-V is off by a mean of 0.13 eV (2.7%), but that is too few to judge. It gave no value for 1 more. Its mean signed error is -2.0%, and its largest is 0.22 eV. Its differences between related molecules are 17% off, and 5 of the 5 that are clearly not zero have the right sign. The other methods' mean errors are PBE0-D3(BJ) 11.1% on 14, r²SCAN-D4 15.0% on 14, B2GP-PLYP-D3(BJ) 5.4% on 14, CCSD(T) 1.2% on 14.", "On 16 measured thresholds of dissociative ionisation (of halomethanes, three hydrides and three carbonyls), ωB97M-V is off by a mean of 0.25 eV (2.1%), which passes the limit of 3% that was set beforehand, as do its trends. It had no case like this one, so this counts as unchecked.", "Vertical affinities and the other thresholds have no check of their own."], "check_of_the_search": "120 of these molecules, of up to 25 atoms, were drawn at random and calculated again from other starts, with twice the search. Of 63 main-group ones, 59 kept their ionisation energies and adiabatic affinity within 0.05 eV (about 0.5% of an ionisation energy), and in 1 a value changed by over 0.2 eV or only one search found the ion. Of 57 with a transition metal, 54 kept their ionisation energies and adiabatic affinity within 0.05 eV (about 0.5% of an ionisation energy), and in none a value changed by over 0.2 eV or only one search found the ion.", "check_in_a_second_code": "Psi4 1.11 repeated ωB97M-V's single points for 56 small molecules drawn at random, from its own first guess and with no search for the electronic state. Of 99 adiabatic ionisation energies and affinities, 88 agree within 0.02 eV (about 0.2% of an ionisation energy, or 1% of an affinity), and 9 differ by over 0.1 eV. In 8 of those Psi4's total energies are the higher, as they would be if it stopped in a higher state. The median difference is 0.3 meV. ", "doubts": ["ωB97X-D3(BJ)'s bonds from iodine to heavy atoms are often 1 to 2% shorter than PBE0-D3(BJ)'s, and probably too short and stiff. We estimate that this lowers every method's vertical affinity and detachment energy by about 0.05 eV for each iodine, and by up to 0.3 eV (10 to 17%) in SnI4.", "Some of these results are doubtful; see the notes after them."], "ionisation": {"vertical_ionisation_energy": {"eV": {"ωB97M-V": 6.36, "PBE0-D3(BJ)": 6.46, "r²SCAN-D4": 6.52, "B2GP-PLYP-D3(BJ)": 6.41, "CCSD(T)": 6.45}, "agreement": "They agree on its sign, and span 0.16 eV (3% of ωB97M-V's).", "of_which_eV": {"spin–orbit": -0.01}}, "adiabatic_ionisation_energy": {"eV": {"ωB97M-V": 6.34, "PBE0-D3(BJ)": 6.44, "r²SCAN-D4": 6.45, "B2GP-PLYP-D3(BJ)": 6.4, "CCSD(T)": 6.45}, "agreement": "They agree on its sign, and span 0.11 eV (2% of ωB97M-V's).", "of_which_eV": {"zero-point": 0.0, "spin–orbit": -0.01}}, "the_ion's_relaxation_from_the_neutral's_structure_in_ωB97M-V_eV": -0.02, "the_orbital_that_is_emptied_in_ωB97M-V": {"percent_on": {"Sc 4s": 78, "Sc 3d": 7, "beyond the free atoms' filled and partly filled shells": 10}, "rms_radius_Å": 2.1, "without_that_electron_it_is_a": "doublet"}}, "attachment": {"vertical_electron_affinity": {"eV": {"ωB97M-V": 1.23, "PBE0-D3(BJ)": 1.1, "r²SCAN-D4": 1.02, "B2GP-PLYP-D3(BJ)": 1.17, "CCSD(T)": 1.37}, "agreement": "They agree on its sign, and span 0.35 eV (28% of ωB97M-V's).", "of_which_eV": {"spin–orbit": 0.0}}, "adiabatic_electron_affinity": {"eV": {"ωB97M-V": 1.35, "PBE0-D3(BJ)": 1.19, "r²SCAN-D4": 1.1, "B2GP-PLYP-D3(BJ)": 1.29, "CCSD(T)": 1.48}, "agreement": "They agree on its sign, and span 0.38 eV (28% of ωB97M-V's).", "of_which_eV": {"zero-point": 0.0, "spin–orbit": 0.0}}, "anion's_vertical_detachment_energy": {"eV": {"ωB97M-V": 1.36, "PBE0-D3(BJ)": 1.21, "r²SCAN-D4": 1.13, "B2GP-PLYP-D3(BJ)": 1.29, "CCSD(T)": 1.49}, "agreement": "They agree on its sign, and span 0.36 eV (26% of ωB97M-V's).", "of_which_eV": {"spin–orbit": 0.0}}, "the_ion's_relaxation_from_the_neutral's_structure_in_ωB97M-V_eV": -0.11, "the_extra_electron's_orbital_in_the_relaxed_anion_in_ωB97M-V": {"percent_on": {"Sc 4s": 79, "I 5p": 4, "beyond the free atoms' filled and partly filled shells": 14}, "rms_radius_Å": 2.6, "without_that_electron_it_is_a": "triplet"}}, "breaking": {"a_threshold_is": "The least energy that an electron has to bring, for two parts at rest in their lowest forms. An ion can appear later than that, since no barrier or rate of breaking is calculated, and attachment happens only at the molecule's resonances, which aren't calculated either. A negative threshold means that the step gives out energy. To break a bond into neutrals or an ion pair, an electron usually has to excite the molecule first, which can take several eV more than the energy given. Only the breaks that are listed were calculated, and another, such as one within a ligand or the loss of H2 or HX, may need less.", "breaks": [{"parts": [{"species": "Sc", "name": "scandium atom", "spins": {"Sc": "doublet", "Sc⁺": "triplet"}, "in_ωB97M-V_eV": {"adiabatic ionisation energy": 6.47}, "notes": ["The lowest form found of Sc⁻ doesn't hold its electron in ωB97M-V."]}, {"species": "I", "name": "iodine atom", "spins": {"I": "doublet", "I⁺": "triplet", "I⁻": "singlet"}, "in_ωB97M-V_eV": {"adiabatic ionisation energy": 10.32, "adiabatic electron affinity": 2.92}}], "thresholds": [{"bond dissociation energy at 0 K": "ScI → Sc + I", "eV": {"ωB97M-V": 2.88, "PBE0-D3(BJ)": 3.31, "r²SCAN-D4": 3.55, "B2GP-PLYP-D3(BJ)": 3.06, "CCSD(T)": 2.85}, "agreement": "They agree on its sign, and span 0.70 eV (24% of ωB97M-V's).", "of_which_eV": {"zero-point": -0.02, "spin–orbit": -0.29}}, {"dissociative ionisation": "e⁻ + ScI → Sc⁺ + I + 2 e⁻", "eV": {"ωB97M-V": 9.35, "PBE0-D3(BJ)": 9.65, "r²SCAN-D4": 9.68, "B2GP-PLYP-D3(BJ)": 9.53, "CCSD(T)": 9.41}, "agreement": "They agree on its sign, and span 0.33 eV (4% of ωB97M-V's).", "of_which_eV": {"zero-point": -0.02, "spin–orbit": -0.29}, "dissociation_energy_of_ScI⁺_into_these_in_ωB97M-V_eV": 3.01}, {"dissociative ionisation": "e⁻ + ScI → Sc + I⁺ + 2 e⁻", "eV": {"ωB97M-V": 13.21, "PBE0-D3(BJ)": 13.67, "r²SCAN-D4": 13.94, "B2GP-PLYP-D3(BJ)": 13.33, "CCSD(T)": 13.11}, "agreement": "They agree on its sign, and span 0.83 eV (6% of ωB97M-V's).", "of_which_eV": {"zero-point": -0.02, "spin–orbit": -0.5}, "dissociation_energy_of_ScI⁺_into_these_in_ωB97M-V_eV": 6.86}, {"dissociative attachment": "e⁻ + ScI → Sc + I⁻", "eV": {"ωB97M-V": -0.04, "PBE0-D3(BJ)": 0.34, "r²SCAN-D4": 0.55, "B2GP-PLYP-D3(BJ)": 0.15, "CCSD(T)": -0.08}, "agreement": "They disagree on its sign, and span 0.63 eV.", "of_which_eV": {"zero-point": -0.02, "spin–orbit": 0.01}, "dissociation_energy_of_ScI⁻_into_these_in_ωB97M-V_eV": 1.3}, {"ion pair": "e⁻ + ScI → Sc⁺ + I⁻ + e⁻", "eV": {"ωB97M-V": 6.43, "PBE0-D3(BJ)": 6.68, "r²SCAN-D4": 6.68, "B2GP-PLYP-D3(BJ)": 6.61, "CCSD(T)": 6.47}, "agreement": "They agree on its sign, and span 0.25 eV (4% of ωB97M-V's).", "of_which_eV": {"zero-point": -0.02, "spin–orbit": 0.02}}]}], "notes": ["In ωB97M-V the lowest dissociative ionisation here is e⁻ + ScI → Sc⁺ + I + 2 e⁻, at 9.35 eV. It's the lowest in the other methods too."]}, "structures": [{"species": "ScI", "spin": "triplet", "⟨S²⟩_in_ωB97M-V": 2.0, "spins_relaxed": ["singlet", "triplet"], "electronic_energies_of_other_low_spins_over_this_one_eV": {"singlet": {"ωB97M-V": -0.03, "PBE0-D3(BJ)": 0.13, "r²SCAN-D4": 0.11, "B2GP-PLYP-D3(BJ)": 0.05, "note": "This is a mixture of spins (⟨S²⟩ is 0.47 in ωB97M-V), so the pure singlet's gap may differ much."}}, "in_ωB97X-D3(BJ)": {"parts": [{"part": "Sc", "count": 1, "Hirshfeld_charge_e": 0.28, "Hirshfeld_spin": 1.96}, {"part": "I", "count": 1, "distances_Å": {"Sc–I": 2.663}, "Hirshfeld_charge_e": -0.28, "Hirshfeld_spin": 0.04}], "zero_point_energy_eV": 0.017, "harmonic_wavenumbers_cm⁻¹": "271", "atoms_Å": "Sc 0.000 0.000 0.000; I -2.578 -0.214 -0.631"}}, {"species": "ScI⁺", "spin": "doublet", "⟨S²⟩_in_ωB97M-V": 0.75, "spins_relaxed": ["doublet", "quartet"], "starts_relaxed": {"by DFT": 5}, "in_ωB97X-D3(BJ)": {"parts": [{"part": "Sc", "count": 1, "Hirshfeld_charge_e": 1.04, "Hirshfeld_spin": 1.01}, {"part": "I", "count": 1, "distances_Å": {"Sc–I": 2.556}, "Hirshfeld_charge_e": -0.04, "Hirshfeld_spin": -0.01}], "zero_point_energy_eV": 0.021, "harmonic_wavenumbers_cm⁻¹": "333", "atoms_Å": "Sc 0.000 0.000 0.000; I -2.473 -0.163 -0.622"}}, {"species": "ScI⁻", "spin": "doublet", "⟨S²⟩_in_ωB97M-V": 0.76, "spins_relaxed": ["doublet", "quartet"], "starts_relaxed": {"by DFT": 5}, "in_ωB97X-D3(BJ)": {"parts": [{"part": "Sc", "count": 1, "Hirshfeld_charge_e": -0.56, "Hirshfeld_spin": 0.99}, {"part": "I", "count": 1, "distances_Å": {"Sc–I": 2.8}, "Hirshfeld_charge_e": -0.44, "Hirshfeld_spin": 0.01}], "zero_point_energy_eV": 0.012, "harmonic_wavenumbers_cm⁻¹": "198", "atoms_Å": "Sc 0.000 0.000 0.000; I -2.710 -0.179 -0.681"}}], "notes_on_the_results": {"doubts": ["The spin–orbit shift, which is only rough for a transition metal's ions, is 0.50 eV for e⁻ + ScI → Sc + I⁺ + 2 e⁻ (and over 0.1 eV for 2 more thresholds).", "The methods disagree on the spin of ScI: the singlet is lower in ωB97M-V, by up to 0.03 eV. The relaxed ScI is taken as the triplet in every method.", "In r²SCAN-D4, ScI⁺ slid away from the electronic state that it started in.", "In r²SCAN-D4, Sc⁺ slid away from the electronic state that it started in."]}, "run_times": ["ωB97X-D3(BJ) relaxations of a neutral species, with its vibrations, and its single points in four functionals and with spin–orbit coupling, and its ions at that structure, its Hartree–Fock orbitals and its dipole in small fields, in PySCF, 3 runs (1 to 2 atoms): 43 to 466 s each on 4 vCPUs (AMD EPYC).", "CCSD(T) in a quadruple-zeta basis, in PySCF, 8 runs (1 to 2 atoms): 11 to 190 s each on 4 vCPUs (AMD EPYC).", "ωB97X-D3(BJ) relaxations of a cation, with its vibrations, and its single points in four functionals and with spin–orbit coupling, in PySCF, 3 runs (1 to 2 atoms): 31 to 85 s each on 4 vCPUs (AMD EPYC).", "ωB97X-D3(BJ) relaxations of an anion, with its vibrations, and its single points in four functionals and with spin–orbit coupling, in PySCF, 2 runs (1 to 2 atoms): 39 to 288 s each on 4 vCPUs (AMD EPYC, Intel Xeon).", "ωB97X-D3(BJ) relaxations of an anion, in PySCF (1 atoms): 58 s on 4 vCPUs (Intel Xeon)."]}